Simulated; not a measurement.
{"material": "SrAu3In3", "space_group": "Pmmn (59)", "method": "Plane-wave PAW DFT in our DFT code, on a perfect, fully ordered crystal, which may really be disordered, or stable only at another pressure or temperature. The main method, r²SCAN, relaxed it at 0 K within its space group, and searched its primitive cell for a lower electronic or magnetic state. Its Fermi surface is in r²SCAN, PBEsol, LAK (the meta-GGA of Lebeda, Aschebrock and Kümmel), HSE06 and r²SCAN with spin–orbit coupling, all from that structure and any moments, with no further search. Spin–orbit coupling is left out unless it's named. The interpolated bands were cut into sheets at a row of energies, for a thermal mean at 295 K, and Chambers's formula was summed over the electrons' semiclassical orbits on them, without magnetic breakdown. Except in any section on phonons, the scattering isn't calculated. Every state is assumed to have either the same mean free path λ or the same relaxation time, whose size then cancels from the weak-field Hall coefficient. In r²SCAN, PBEsol, LAK, HSE06 and r²SCAN with spin–orbit coupling the sheets are the program's coarser ones, since the run with the usual ones failed. The Hall tensors for assumed scattering in r²SCAN, PBEsol, LAK, HSE06 and r²SCAN with spin–orbit coupling, at 295 K, and any bands' parts of them, come instead from further runs, in which our own code summed the weak-field limit of Chambers's formula over the sheets' triangles, with no orbits. Those sheets were cut at the usual accuracy.", "definitions": "The Hall tensor R is that of E = (R B) × J, and is negative for electrons. Its mean is a third of its trace. The Hall density is 1/|eR|, from that mean, and counts the carriers only for a single round pocket. ρλ is the resistivity times an equal path, and its mean is that of the mean conductivity. The Hall mobility is the size of the mean R over the mean resistivity, so in an anisotropic metal it mixes directions. It's left out where the anisotropy is extreme, or puts it above the mobility for every choice of axes. The ballistic conductance is per area of the named plane. x lies along a, y in the plane of a and b, and z at right angles to both.", "tests": "Our tests, as shares of a Hall tensor's largest component (or of 0.5e-10 m³/C, if that is more), for assumed scattering: in the main method, finer meshes and sheets moved about 4,000 metals' tensors at 0 K by a median 0.3%, about one in 100 by over 10%, and the worst by 56%. Our own sum over the triangles stands in for the orbits where the usual sheets failed, where ρλ differs over tenfold between directions, or where the tensors at 0 and 295 K lie very far apart. In PBEsol, VASP with BoltzTraP2 repeated 131 cells of up to 8 atoms within a median 2.5% for equal paths and 5% for equal times, though a tenth were over about 20% off, and the worst 73%. The finer settings moved the mean transverse magnetoresistance at 100 T nm by a median 0.3% of itself and up to 20%, where it's over 0.001%. HSE06's k-mesh is twice as coarse as the others', and neither it nor the phonons' meshes were tested.", "lab_check": "Our Hall coefficients missed their lab check, which was fixed beforehand for equal paths. In 15 nonmagnetic compounds at room temperature, two of them silicides and none an aluminide, the main method's differed from the measured ones by a median 59%, with one sign wrong, and 5 of 14 elements' signs were wrong too. For equal times the compounds' differed by 57%, with no sign wrong. With the phonons' own scattering they differed by 39%, with no sign wrong, in the 14 that gave a value. Most of the measurements are of films or were read off figures, and three doubtful ones were left out. Other studies of three of our worst misses, which we looked for only afterwards, differ from those used by up to tenfold and lie nearer to ours, so these figures may overstate our errors up to twofold.", "doubts": ["Some of these results are doubtful; see the notes after them."], "with_the_phonons'_scattering": "Its phonons weren't calculated, so its stability is unchecked too.", "Hall_coefficient_at_295_K_for_assumed_scattering_1e-10_m3_C": {"r²SCAN": {"equal_mean_free_paths": {"field along a": 1.23, "field along b": 2.06, "field along c": 1.51, "mean": 1.6}, "equal_relaxation_times": {"field along a": 4.29, "field along b": 1.25, "field along c": -0.179, "mean": 1.78}}, "PBEsol": {"equal_mean_free_paths": {"field along a": 0.664, "field along b": 1.6, "field along c": 1.28, "mean": 1.18}, "equal_relaxation_times": {"field along a": 3.89, "field along b": 1.13, "field along c": -0.374, "mean": 1.55}}, "LAK": {"equal_mean_free_paths": {"field along a": 1.59, "field along b": 2.16, "field along c": 1.77, "mean": 1.84}, "equal_relaxation_times": {"field along a": 4.53, "field along b": 1.06, "field along c": 0.254, "mean": 1.95}}, "HSE06": {"equal_mean_free_paths": {"field along a": 0.443, "field along b": 2.48, "field along c": 1.65, "mean": 1.52}, "equal_relaxation_times": {"field along a": 4.07, "field along b": 1.52, "field along c": 0.527, "mean": 2.04}}, "r²SCAN with spin–orbit coupling": {"equal_mean_free_paths": {"field along a": 0.958, "field along b": 1.84, "field along c": 1.55, "mean": 1.45}, "equal_relaxation_times": {"field along a": 4.79, "field along b": 1.1, "field along c": -0.479, "mean": 1.8}}}, "its_mean_for_equal_paths": {"sign": "All 5 methods with a value have it positive, though they share that assumption.", "range_across_methods_1e-10_m3_C": 0.66, "as_percent_of_their_mean_size": 43.0}, "from_that_mean": {"r²SCAN": {"sign": "as of holes", "Hall_density_1e22_per_cm3": 3.9, "Hall_density_per_atom": 0.916, "Hall_mobility_for_each_nm_of_path_cm2_V_s": 0.887}, "PBEsol": {"sign": "as of holes", "Hall_density_1e22_per_cm3": 5.27, "Hall_density_per_atom": 1.24, "Hall_mobility_for_each_nm_of_path_cm2_V_s": 0.669}, "LAK": {"sign": "as of holes", "Hall_density_1e22_per_cm3": 3.4, "Hall_density_per_atom": 0.798, "Hall_mobility_for_each_nm_of_path_cm2_V_s": 1.0}, "HSE06": {"sign": "as of holes", "Hall_density_1e22_per_cm3": 4.1, "Hall_density_per_atom": 0.962, "Hall_mobility_for_each_nm_of_path_cm2_V_s": 0.841}, "r²SCAN with spin–orbit coupling": {"sign": "as of holes", "Hall_density_1e22_per_cm3": 4.3, "Hall_density_per_atom": 1.01, "Hall_mobility_for_each_nm_of_path_cm2_V_s": 0.753}}, "by_band_in_r²SCAN_for_equal_paths": {"about": "The bands near the Fermi level, upwards in energy, but for those with next to no part. Two that a screw axis sticks together on a face of the zone count as one.", "bands": [{"percent_of_the_conductivity": 10.3, "part_of_the_mean_Hall_coefficient_1e-10_m3_C": 1.82}, {"percent_of_the_conductivity": 43.7, "part_of_the_mean_Hall_coefficient_1e-10_m3_C": 1.84}, {"percent_of_the_conductivity": 41.1, "part_of_the_mean_Hall_coefficient_1e-10_m3_C": -0.88}, {"percent_of_the_conductivity": 5.0, "part_of_the_mean_Hall_coefficient_1e-10_m3_C": -1.19}]}, "magnetoresistance": {"about": "The rise of the resistivity in a field, in % and to no finer than 0.001, for equal paths. It depends only on the field times the path. A mean is over fields and currents along x, y and z. These values have no lab check.", "transverse_mean": {"r²SCAN": {"100 T nm": 4.3, "1000 T nm": 78.0}, "PBEsol": {"100 T nm": 4.7, "1000 T nm": 83.0}, "LAK": {"100 T nm": 4.0, "1000 T nm": 76.0}, "HSE06": {"100 T nm": 4.3, "1000 T nm": 77.0}, "r²SCAN with spin–orbit coupling": {"100 T nm": 3.8, "1000 T nm": 78.0}}, "longitudinal_mean": {"r²SCAN": {"100 T nm": 2.8, "1000 T nm": 31.0}, "PBEsol": {"100 T nm": 2.8, "1000 T nm": 32.0}, "LAK": {"100 T nm": 2.6, "1000 T nm": 29.0}, "HSE06": {"100 T nm": 2.8, "1000 T nm": 31.0}, "r²SCAN with spin–orbit coupling": {"100 T nm": 2.0, "1000 T nm": 22.0}}, "in_r²SCAN_at_100_T_nm": {"field along x": {"current along x": 0.79, "current along y": 2.9, "current along z": 4.5}, "field along y": {"current along x": 1.8, "current along y": 3.1, "current along z": 8.9}, "field along z": {"current along x": 2.1, "current along y": 5.6, "current along z": 4.3}}}, "Fermi_surface": {"r²SCAN": {"rho_lambda_1e-16_ohm_m2": {"along a": 14.3, "along b": 18.1, "along c": 24.3, "mean": 18.0}, "mean_speed_1e5_m_s": 8.35, "ballistic_conductance_1e15_S_m2": {"(001)": 0.346, "(100)": 0.484, "(010)": 0.41, "(110)": 0.465, "(101)": 0.46, "(011)": 0.385, "(111)": 0.447}}, "PBEsol": {"rho_lambda_1e-16_ohm_m2": {"along a": 14.1, "along b": 18.1, "along c": 23.0, "mean": 17.7}, "mean_speed_1e5_m_s": 7.94, "ballistic_conductance_1e15_S_m2": {"(001)": 0.359, "(100)": 0.489, "(010)": 0.414, "(110)": 0.471, "(101)": 0.468, "(011)": 0.394, "(111)": 0.454}}, "LAK": {"rho_lambda_1e-16_ohm_m2": {"along a": 14.2, "along b": 18.4, "along c": 25.9, "mean": 18.4}, "mean_speed_1e5_m_s": 8.4, "ballistic_conductance_1e15_S_m2": {"(001)": 0.331, "(100)": 0.482, "(010)": 0.402, "(110)": 0.461, "(101)": 0.456, "(011)": 0.376, "(111)": 0.442}}, "HSE06": {"rho_lambda_1e-16_ohm_m2": {"along a": 14.1, "along b": 18.5, "along c": 24.6, "mean": 18.1}, "mean_speed_1e5_m_s": 9.38, "ballistic_conductance_1e15_S_m2": {"(001)": 0.343, "(100)": 0.487, "(010)": 0.404, "(110)": 0.466, "(101)": 0.463, "(011)": 0.38, "(111)": 0.447}}, "r²SCAN with spin–orbit coupling": {"rho_lambda_1e-16_ohm_m2": {"along a": 14.5, "along b": 20.0, "along c": 27.3, "mean": 19.3}, "mean_speed_1e5_m_s": 7.54, "ballistic_conductance_1e15_S_m2": {"(001)": 0.312, "(100)": 0.464, "(010)": 0.372, "(110)": 0.446, "(101)": 0.44, "(011)": 0.353, "(111)": 0.426}}}, "at_0_K": {"Hall_coefficient_1e-10_m3_C": {"r²SCAN": {"equal_mean_free_paths": {"field along a": 0.219, "field along b": 2.03, "field along c": 0.803, "mean": 1.02}, "equal_relaxation_times": {"field along a": 4.02, "field along b": 1.25, "field along c": -0.359, "mean": 1.64}}}, "largest_change_of_a_component_with_finer_meshes_and_sheets_in_r²SCAN": {"equal_mean_free_paths": {"1e-10_m3_C": 0.011, "percent_of_the_largest_component": 0.6}, "equal_relaxation_times": {"1e-10_m3_C": 0.006, "percent_of_the_largest_component": 0.1}}}, "copper_calculated_likewise": {"Hall_coefficient_at_295_K_1e-10_m3_C": {"with_the_phonons'_scattering": {"r²SCAN": -0.399, "PBEsol": -0.389, "RPBE": -0.477}, "equal_mean_free_paths": {"r²SCAN": -0.357, "PBEsol": -0.358, "LAK": -0.35, "HSE06": -0.375}, "equal_relaxation_times": {"r²SCAN": -0.452, "PBEsol": -0.453, "LAK": -0.444, "HSE06": -0.472}}, "transverse_magnetoresistance_at_100_T_nm_percent": {"r²SCAN": 0.027, "PBEsol": 0.027, "LAK": 0.027, "HSE06": 0.028}}, "structure_in_r²SCAN": {"conventional_cell": {"lengths_A": [4.5683, 7.8467, 9.1706], "angles_deg": [90.0, 90.0, 90.0]}, "primitive_vectors_A": [[4.5683, 0.0, 0.0], [0.0, 7.8467, 0.0], [0.0, 0.0, 9.1706]], "fractional_sites": [["Sr", 0.0, 0.0, 0.2268], ["Sr", 0.5, 0.5, 0.7732], ["Au", 0.0, 0.5, 0.4515], ["Au", 0.5, 0.0, 0.5485], ["Au", 0.0, 0.77, 0.9098], ["Au", 0.0, 0.23, 0.9098], ["Au", 0.5, 0.27, 0.0902], ["Au", 0.5, 0.73, 0.0902], ["In", 0.0, 0.5, 0.131], ["In", 0.5, 0.0, 0.869], ["In", 0.0, 0.8025, 0.6144], ["In", 0.0, 0.1975, 0.6144], ["In", 0.5, 0.3025, 0.3856], ["In", 0.5, 0.6975, 0.3856]]}, "notes_on_the_results": {"doubts": ["In HSE06 the program warned of a possible lower state, with a gap or unpaired spins, though true metals can get that warning too. None was searched for.", "For a field along at least one axis, the Hall coefficient's sign depends on the scattering."]}, "run_times": ["r²SCAN relaxation of the crystal, with a search for lower electronic states, in our DFT code (14 atoms): 311 s on 32 vCPUs (Intel Xeon).", "r²SCAN Fermi sheets at 295 K, with their orbits in a magnetic field, in our DFT code, in which at least one calculation stopped for want of memory: 86 s on 16 vCPUs (AMD EPYC).", "r²SCAN Fermi sheets at 295 K, with their orbits in a magnetic field, in our DFT code (14 atoms): 78 s on 16 vCPUs (AMD EPYC).", "r²SCAN Fermi sheets at 0 K, with their orbits in a magnetic field, in our DFT code, 2 runs (14 atoms): 77 to 107 s each on 16 vCPUs (AMD EPYC, Intel Xeon).", "PBEsol Fermi sheets at 295 K, with their orbits in a magnetic field, in our DFT code, in which at least one calculation stopped for want of memory: 75 s on 16 vCPUs (AMD EPYC).", "PBEsol Fermi sheets at 295 K, with their orbits in a magnetic field, in our DFT code (14 atoms): 110 s on 16 vCPUs (Intel Xeon).", "LAK Fermi sheets at 295 K, with their orbits in a magnetic field, in our DFT code, in which at least one calculation stopped for want of memory: 277 s on 16 vCPUs (Intel Xeon).", "LAK Fermi sheets at 295 K, with their orbits in a magnetic field, in our DFT code (14 atoms): 49 s on 16 vCPUs (AMD EPYC).", "HSE06 Fermi sheets at 295 K, with their orbits in a magnetic field, in our DFT code, in which at least one calculation stopped for want of memory: 691 s on 16 vCPUs (Intel Xeon).", "HSE06 Fermi sheets at 295 K, with their orbits in a magnetic field, in our DFT code (14 atoms): 66 s on 16 vCPUs (AMD EPYC).", "r²SCAN with spin–orbit coupling Fermi sheets at 295 K, with their orbits in a magnetic field, in our DFT code, in which at least one calculation stopped for want of memory: 462 s on 16 vCPUs (AMD EPYC).", "r²SCAN with spin–orbit coupling Fermi sheets at 295 K, with their orbits in a magnetic field, in our DFT code (14 atoms): 190 s on 16 vCPUs (Intel Xeon).", "r²SCAN Fermi sheets at 295 K, for the sum over their triangles, in our DFT code (14 atoms): 771 s on 16 vCPUs (AMD EPYC).", "PBEsol Fermi sheets at 295 K, for the sum over their triangles, in our DFT code, 2 runs (14 atoms): 37 to 400 s each on 16 vCPUs (AMD EPYC).", "LAK Fermi sheets at 295 K, for the sum over their triangles, in our DFT code, 2 runs (14 atoms): 56 to 1,279 s each on 16 vCPUs (AMD EPYC, Intel Xeon).", "HSE06 Fermi sheets at 295 K, for the sum over their triangles, in our DFT code, 2 runs (14 atoms): 222 to 1,626 s each on 16 vCPUs (AMD EPYC).", "r²SCAN with spin–orbit coupling Fermi sheets at 295 K, for the sum over their triangles, in our DFT code, 2 runs (14 atoms): 169 to 2,393 s each on 16 vCPUs (AMD EPYC, Intel Xeon)."]}